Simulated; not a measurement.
{"formula": "Fe2CoAl4", "space_group": "I4/mmm", "property": "magnetic moments under pressure", "method": {"name": "r²SCAN, from cells of slightly less and more volume with the shape and atoms relaxed, at 0 K", "program": "dft", "known_error": "In our tests of r²SCAN on three strongly magnetic metals, the net moment's fall with pressure was within 12% of the measured one in two of them, but three times too small in YFe₂, and in 29 crystals whose d ln m/d ln V was 1 or more, another meta-GGA found no magnetic order in half, and typically differed by a factor of two in the rest."}, "notes": ["The remaining notes are on the crystal's structure and ground state.", "r²SCAN puts the magnetic metals Cr, Fe and Co too low in energy beside many of their compounds, so one that has been made can seem unstable, most of all where that element is among its competing phases.", "r²SCAN can give a metal moments that are too large, or that the real one lacks, and can choose the wrong order."], "values": {"log_moment_slope_with_log_volume": 2.21, "hydrostatic_bulk_modulus_GPa": 112}, "structure": {"cell": {"a": 5.859, "c": 5.498}, "sites": [["Fe", "4c", 0, 0.5, 0], ["Co", "2a", 0, 0, 0], ["Al", "8f", 0.25, 0.25, 0.25]], "relaxed_in": "r²SCAN", "starting_structure": "a calculated one from the Alexandria database"}, "ground_state": {"method": "r²SCAN", "program": "dft", "energy_above_hull_meV_per_atom": 122, "magnetic_order": "ferrimagnetic"}, "notes_on_the_results": {"notes": ["With 2% less and more volume (steps of 0.02 in ln V), and the shape and atoms relaxed, in the same magnetic order, the pressure changes by +2.35 and −2.15 GPa, which is a bulk modulus of 112 GPa. Each 1% of volume changes a by 0.38% and c by 0.23%.", "The integral of the spin density's size, which is 0.86 μB per atom, changes by −4.56% when squeezed and by +4.27% when stretched, so d ln m/d ln V is 2.21. The net moment changes by −0.103 and +0.109 μB per formula unit."]}, "run_times": {"this_property": ["r²SCAN relaxation in a fixed cell, 7 runs (7 atoms, 864 k-points, spin-polarised, 1 step): 6 to 9 s each on 16 vCPUs (AMD EPYC), summing to 56 s."]}}